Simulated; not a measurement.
{"formula": "CaVF5", "space_group": "C2/c", "property": "relaxed structure and formation energy", "method": {"name": "r²SCAN+U (U = 1 eV on V)", "program": "dft", "known_error": "On oxides and halides with a U in our tests, it missed measured formation enthalpies by 0.03 eV per atom and volumes by 1% on average. Its competing phases and elements may have used any of our builds. Put on one zero, their energies agreed within 0.13 meV per atom in nine of ten, but about one magnetic run in fifty ended in another state."}, "notes": ["A learned potential took the relaxation's first steps, and DFT finished it. No distortion of lower symmetry was looked for, except any that an order of spins or orbitals brings, so the crystal may be unstable against one.", "The hull is built from a list of measured and predicted phases of these elements, in the same method. Most of those were relaxed by a learned potential and then loosely by DFT, which in a few left the potential's cell as it was.", "The energies of the metals with a U, and of O₂, F₂ and Cl₂, each have a shift that is fitted to measured formation enthalpies.", "In our tests on fluorides of Cr and Co, the method favoured the metal's higher valence by about 0.2 eV per metal atom, which bears on the energy above the hull.", "A label such as F1 counts that element's sites, in the structure's order.", "The formation energy is relative to fcc Ca, V's fitted energy and F₂'s fitted energy.", "The relaxed crystal is itself among the listed phases, one from the Materials Project.", "In our tests on five chlorides and bromides, the gap in r²SCAN with a U was up to 1.5 eV too narrow. We have tested no fluoride, whose gap may be several eV too narrow.", "r²SCAN+U can choose the wrong magnetic order, or give one to a crystal that really has none."], "caution": "Some of these results are doubtful; see the notes after them.", "values": {"formation_energy_eV_per_atom": -3.652, "energy_above_hull_meV_per_atom": 0, "band_gap_eV": 1.88, "gap_is_direct": true, "least_direct_gap_eV": 1.88, "density_g_per_cm3": 3.04, "volume_Å3_per_atom": 14.51, "magnetic_order": "antiferromagnetic", "kind_of_order_is_decided_in_this_method": true, "net_moment_μB_per_formula_unit": 0.0, "dimensions_of_bonding": 3, "is_polar": false, "nearest_neighbours_Å": {"V–F": 1.89, "Ca–F": 2.21}, "neighbours": {"Ca": "7 F at 2.21 to 2.44 Å [distorted CaF₇ pentagonal bipyramid]", "V": "6 F (2 at 1.89, 2 at 1.93 and 2 at 2.00 Å) [VF₆ octahedron, angles 82 to 98°]", "F1": "2 V at 2.00 Å (147° apart) and 1 Ca at 2.37 Å", "F2": "1 V at 1.93 Å and 2 Ca at 2.30 and 2.44 Å", "F3": "1 V at 1.89 Å and 1 Ca at 2.21 Å"}, "shortest_distances_of_other_pairs_Å": {"Ca–V": 3.51, "V–V": 3.84, "Ca–Ca": 3.89}, "lowest_mixture_of_other_formulas": [{"formula": "VF3", "space_group": "R-3c", "share_of_atoms": 0.571, "formation_energy_eV_per_atom": -3.192}, {"formula": "CaF2", "space_group": "Fm-3m", "share_of_atoms": 0.429, "formation_energy_eV_per_atom": -4.259, "structure_is_from": "the Materials Project"}], "energy_above_that_mixture_meV_per_atom": -3}, "structure": {"cell": {"a": 9.045, "b": 6.463, "c": 7.686, "beta": 115.29}, "sites": [["Ca", "4e", 0, 0.4536, 0.25], ["V", "4a", 0, 0, 0], ["F", "4e", 0, 0.0875, 0.25], ["F", "8f", 0.0119, 0.2956, 0.9686], ["F", "8f", 0.2304, 0.02, 0.6193]], "relaxed_in": "r²SCAN+U (U = 1 eV on V)", "before_relaxation": {"source": "a calculated one from the Materials Project", "space_group": "C2/c", "cell": {"a": 9.052, "b": 6.477, "c": 7.679, "beta": 115.23}, "sites": [["Ca", "4e", 0, 0.4535, 0.25], ["V", "4a", 0, 0, 0], ["F", "4e", 0, 0.0884, 0.25], ["F", "8f", 0.0085, 0.2956, 0.9671], ["F", "8f", 0.2306, 0.0146, 0.6189]]}}, "notes_on_the_results": {"notes": ["Through its 7 F, Ca shares edges with 2 Ca and 2 V, and corners with 4 V. Through its 6 F, V shares edges with 2 Ca, and corners with 4 Ca and 2 V (V–F–V 147°).", "Another structure of this formula, one from the Materials Project in space group P2_1/c, lies 3 meV per atom above the crystal, which counts as a tie, and its volume is about 2% smaller.", "Occupations of the d shells' natural orbitals, out of 1 for each spin, with U = 1 eV on V: V, majority 0.99 × 2, 0.23, 0.16, 0.13 and minority 0.19, 0.15, 0.10, 0.07, 0.06.", "The electrons with a U may settle in several states, and this is the lowest that a search found in this cell.", "The band gap is direct, at the zone-boundary point k = (0.5, 0.5, 0). Here k is in the reciprocal axes of the conventional cell."]}, "run_times": {"relaxation_and_ground_state": ["r²SCAN+U single point, 14 runs: from 8 s (14 atoms, 32 k-points, light settings) to 22 s (14 atoms, 48 k-points, spin-polarised) on 4 vCPUs (AMD EPYC), summing to 3.5 min.", "r²SCAN+U single point, 5 runs (spin-polarised): from 11 s (28 atoms, 24 k-points, light settings) to 31 s (14 atoms, 196 k-points) on 16 vCPUs (AMD EPYC), summing to 89 s.", "r²SCAN+U search for the lowest filling of the orbitals, 2 runs (14 atoms, 12 k-points, spin-polarised, light settings): 9 s to 1.7 min each on 4 vCPUs (AMD EPYC).", "r²SCAN+U relaxation (14 atoms, 48 k-points, spin-polarised, 6 steps): 18 s on 16 vCPUs (AMD EPYC).", "r²SCAN+U single point with band energies, 2 runs (14 atoms, 196 k-points, spin-polarised): 22 s (bands at 54 k-points) and 39 s (bands at 189 k-points) on 16 vCPUs (AMD EPYC).", "Together these used 66 vCPU-minutes."]}}